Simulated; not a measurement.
{"reaction": "Se(OtBu)2 + H2O → Se(OH)(OtBu) + tBuOH", "what": "Exchange of OtBu in bis(tert-butoxo)selenium with H2O, in the gas", "ligands": {"OtBu": "tert-butoxo", "OH": "hydroxo"}, "about": "Each species is calculated as one uncharged molecule in vacuum, in its lowest form found, whatever its form in a real solid, liquid or vapour. Molecules are chosen to fill series, and some have never been made.", "series": ["Exchange of OtBu in M(OtBu)2 with H2O, in the gas", "Exchange of X in SeX2 with H2O, in the gas"], "method": {"program": "The DFT code, in Gaussian basis sets, with all electrons and scalar relativity (X2C).", "structures": "Shapes, conformers and spins were searched with the learned potential OrbMol-v2. The lowest few of each spin were then relaxed in PBE0-D3(BJ), which also gave the harmonic vibrations. That used x2c-TZVPPall on C and H, and the energies' basis on other atoms.", "energies": "Single points on those structures, each with a search for lower electronic states, in x2c-TZVPPall (quadruple zeta from K on) with added diffuse functions, and with no counterpoise correction. Open shells are unrestricted, and so is a singlet where that lowers it. Each species has the spin that is lowest in ωB97M-V, which is the main method. ωB97M(2) is a double hybrid.", "CCSD(T)": "On restricted Hartree–Fock orbitals, in x2c-TZVPPall, plus MP2's change on going to x2c-QZVPPall with added diffuse functions. Hf to Hg instead have cc-pwCVTZ-PP and cc-pwCVQZ-PP, with core potentials. The valence is correlated, with any shells just under it, and the rest is frozen. It isn't extrapolated to a complete basis.", "thermal_terms": "An ideal gas at 1 bar, of rigid rotors with PBE0-D3(BJ)'s unscaled harmonic vibrations. The entropy of modes under about 100 cm⁻¹ is damped by Grimme's formula. Only one conformer counts, so entropies and free energies of floppy molecules are rough. All the methods share these terms, and the spin–orbit shift.", "charges_and_bond_orders": "Intrinsic charges and spin populations come from the DFT code's own form of intrinsic atomic orbitals, and bond orders are Wiberg–Mayer indices in similar orbitals.", "spin_orbit_coupling": "Only degenerate radicals' first-order lowering is counted, from their PBE0 orbitals, or for a free atom from the DFT code's built-in PBE atom."}, "check_against_measurements": "This reaction counts as unchecked, as the check had too few cases like it. On 30 measured exchange enthalpies (nearly all the mean, per ligand, of replacing all of a centre's halides, methyls or hydrides with HF or water), ωB97M-V is off by a mean of 5 kJ/mol (11%), and passes the marks that were set beforehand.", "check_of_the_search": "Of 139 random reactions that were searched again, with 2.5 times the effort and other random starts, 0 of 263 species and 2 of 32 saddles came out over 4 kJ/mol lower. The largest fall in a barrier was 41 kJ/mol (13%). The reaction enthalpies moved by a mean of 0.1 kJ/mol (0.04%). That leaves out 1 whose repeat hadn't ended.", "products_less_reactants": {"enthalpy_at_298_K_kJ_per_mol": {"ωB97M-V": 14.2, "PBE0-D3(BJ)": 13.5, "r²SCAN-D4": 14.5, "ωB97M(2)": 17.5, "CCSD(T)": 19.7}, "agreement": "The 5 values agree on its sign. They span 6 kJ/mol, or 44% of ωB97M-V's.", "its_parts_kJ_per_mol": {"ωB97M-V electronic energy": 11.7, "spin–orbit shift": 0.0, "PBE0-D3(BJ) zero-point energy": 6.7, "heating to 298 K": -4.2}, "PBE0-D3(BJ)_entropy_at_298_K_J_per_mol_K": 41, "ωB97M-V_Gibbs_energy_at_1_bar_kJ_per_mol": {"298 K": 2, "500 K": -8, "700 K": -18}, "D3(BJ)_dispersion's_part_of_PBE0's_value_kJ_per_mol": 10.8}, "barrier": {"path": "One step, in the reactant's spin, in which one molecule of the co-reactant binds to the centre, and passes a hydrogen to the leaving ligand's donor atom. No other mechanism was searched, and one may be faster. Any complex of the two reactants isn't calculated here. Where a Lewis acid meets a base such as NH3 or H2O, the barrier from their complex can be higher by 100 kJ/mol or more.", "search": "It's the lowest found in 40 tries with the learned potential OrbMol-v2, refined in PBE0-D3(BJ). It was followed downhill to both sides in PBE0-D3(BJ) too.", "check_against_measurements": "This kind of step is unchecked, as the check had no such case. A check on 9 measured activation energies (of β-hydride elimination from alkyls of B, Al and Ga, and of the decay of SiH4, Si2H6 and GeH4) missed its marks, as only 5 gave a saddle in PBE0. With ωB97M-V added for such saddles, 9 of the same cases give one, and ωB97M-V is off by a mean of 10 kJ/mol (6.3%), and most on Si2H6, whose saddle lies under its products. Its changes between like molecules are 83% off, and too few are clear for a verdict.", "from_the_separate_reactants_to_the_saddle_without_tunnelling": {"enthalpy_at_298_K_kJ_per_mol": {"ωB97M-V": 132.3, "PBE0-D3(BJ)": 125.2, "r²SCAN-D4": 112.4, "ωB97M(2)": 135.6, "CCSD(T)": 138.9}, "agreement": "The 5 values agree on its sign. They span 26 kJ/mol, or 20% of ωB97M-V's.", "its_parts_kJ_per_mol": {"ωB97M-V electronic energy": 128.7, "spin–orbit shift": 0.0, "PBE0-D3(BJ) zero-point energy": 9.4, "heating to 298 K": -5.8}, "PBE0-D3(BJ)_entropy_at_298_K_J_per_mol_K": -154, "ωB97M-V_Gibbs_energy_at_1_bar_kJ_per_mol": {"298 K": 178, "500 K": 210, "700 K": 241}, "D3(BJ)_dispersion's_part_of_PBE0's_value_kJ_per_mol": -10.2}, "saddle_in_PBE0-D3(BJ)": {"imaginary_wavenumber_cm⁻¹": 131, "breaking": [{"bond": "O–H", "length_Å": 1.665, "order": 0.14}, {"bond": "Se–O", "length_Å": 2.223, "order": 0.34}], "forming": [{"bond": "O–H", "length_Å": 0.991, "order": 0.69}, {"bond": "Se–O", "length_Å": 2.001, "order": 0.6}], "moving_hydrogen's_intrinsic_charge_e": 0.39, "centre's_intrinsic_charge_e": 0.66, "atoms_Å": "Se 0.000 0.000 0.000; C -0.805 2.596 1.827; C -0.295 2.797 0.406; C -1.010 3.968 -0.251; C 1.208 3.030 0.413; O -0.659 1.662 -0.401; H -0.303 1.750 2.300; H -1.880 2.406 1.818; H -0.615 3.484 2.432; H -0.648 4.113 -1.269; H -0.837 4.886 0.314; H -2.084 3.781 -0.289; H 1.441 3.908 1.018; H 1.729 2.171 0.838; H 1.584 3.193 -0.596; C 0.477 -0.524 -3.367; C 1.363 0.621 -2.911; C 0.729 1.959 -3.230; C 2.750 0.516 -3.525; O 1.566 0.566 -1.473; H 0.305 -0.453 -4.442; H -0.487 -0.488 -2.859; H 0.945 -1.490 -3.168; H -0.239 2.051 -2.742; H 0.599 2.050 -4.309; H 1.368 2.775 -2.892; H 2.683 0.583 -4.612; H 3.219 -0.438 -3.273; H 3.389 1.323 -3.165; O 1.311 -1.495 -0.225; H 1.938 -0.316 -1.220; H 0.879 -2.121 -0.814"}}, "rates": {"method": "Transition-state theory for this one path, with no tunnelling or recrossing, for a free precursor molecule in 100 Pa of the co-reactant. It's capped where the step or its reverse would outrun the collisions of hard spheres 5 Å across. Where the two bind by over about 90 kJ/mol, most of the precursor can be held as their complex, and reacts more slowly than this. It's the forward rate alone, in the high-pressure limit, so a small molecule at a reactor's pressure can be far slower, and a surface far faster. The rates aren't checked against measurements, and an error of 10 kJ/mol changes one 8-fold at 300 °C. The methods share their entropies, whose error can be tenfold too, and isn't in the spread.", "200 °C": {"log10_of_the_rate_per_s": {"ωB97M-V": -12.7, "PBE0-D3(BJ)": -11.9, "r²SCAN-D4": -10.5, "ωB97M(2)": -13.1, "CCSD(T)": -13.4}, "spread_across_methods_in_powers_of_ten": 2.9, "in_ωB97M-V": {"set_by": "the saddle", "ΔH_kJ_per_mol": 132, "log10_of_the_prefactor_of_exp(−ΔH/RT)_per_s": 1.9}}, "300 °C": {"log10_of_the_rate_per_s": {"ωB97M-V": -10.1, "PBE0-D3(BJ)": -9.4, "r²SCAN-D4": -8.3, "ωB97M(2)": -10.4, "CCSD(T)": -10.7}, "spread_across_methods_in_powers_of_ten": 2.4, "in_ωB97M-V": {"set_by": "the saddle", "ΔH_kJ_per_mol": 132, "log10_of_the_prefactor_of_exp(−ΔH/RT)_per_s": 2.0}}, "400 °C": {"log10_of_the_rate_per_s": {"ωB97M-V": -8.2, "PBE0-D3(BJ)": -7.7, "r²SCAN-D4": -6.7, "ωB97M(2)": -8.5, "CCSD(T)": -8.7}, "spread_across_methods_in_powers_of_ten": 2.1, "in_ωB97M-V": {"set_by": "the saddle", "ΔH_kJ_per_mol": 132, "log10_of_the_prefactor_of_exp(−ΔH/RT)_per_s": 2.0}}}, "species": [{"species": "Se(OtBu)2", "name": "bis(tert-butoxo)selenium", "formula": "C8H18O2Se", "spin": "singlet", "starts_relaxed": {"by the learned potential": 32, "by DFT, until clearly higher": 1}, "in_PBE0-D3(BJ)": {"bonds_to_the_centre": [{"ligand": "OtBu", "count": 2, "distances_Å": {"Se–O": 1.778}, "bond_order": 0.88, "relaxed_force_constant_N_per_m": 344, "ligand's_intrinsic_charge_e": -0.33}], "angles_degrees": {"O–Se–O": [102]}, "centre's_charge_e": {"intrinsic": 0.65, "Bader": 0.96}, "dipole_moment_D": 0.58, "highest_filled_level_eV": -6.1, "orbital_gap_eV": 5.7, "zero_point_energy_kJ_per_mol": 661.0, "entropy_at_298_K_J_per_mol_K": 491, "strongest_harmonic_infrared_bands_[cm⁻¹,km/mol]": [[786, 71], [892, 161], [1201, 174], [1390, 104], [3140, 175]], "atoms_Å": "Se 0.000 0.000 0.000; C -0.507 2.085 2.448; C -0.032 2.573 1.091; C -0.663 3.910 0.746; C 1.482 2.660 1.038; O -0.532 1.696 0.049; H -0.086 1.103 2.672; H -1.596 2.015 2.468; H -0.189 2.774 3.233; H -0.342 4.236 -0.244; H -0.368 4.667 1.475; H -1.751 3.829 0.748; H 1.841 3.370 1.786; H 1.936 1.689 1.242; H 1.814 2.992 0.054; C 0.940 -1.289 -2.837; C 1.464 0.061 -2.381; C 0.612 1.192 -2.927; C 2.919 0.238 -2.777; O 1.511 0.107 -0.931; H 0.961 -1.358 -3.925; H -0.092 -1.431 -2.510; H 1.553 -2.094 -2.427; H -0.425 1.091 -2.605; H 0.636 1.183 -4.018; H 0.985 2.156 -2.577; H 3.021 0.209 -3.863; H 3.529 -0.557 -2.348; H 3.295 1.196 -2.416"}}, {"species": "H2O", "name": "water", "formula": "H2O", "smiles": "O", "spin": "singlet"}, {"species": "Se(OH)(OtBu)", "name": "(tert-butoxo)(hydroxo)selenium", "formula": "C4H10O2Se", "spin": "singlet", "starts_relaxed": {"by the learned potential": 32, "by DFT, until clearly higher": 2}, "in_PBE0-D3(BJ)": {"bonds_to_the_centre": [{"ligand": "OH", "count": 1, "distances_Å": {"Se–O": 1.79}, "bond_order": 0.88, "relaxed_force_constant_N_per_m": 351, "ligand's_intrinsic_charge_e": -0.34}, {"ligand": "OtBu", "count": 1, "distances_Å": {"Se–O": 1.771}, "bond_order": 0.9, "relaxed_force_constant_N_per_m": 361, "ligand's_intrinsic_charge_e": -0.32}], "angles_degrees": {"O–Se–O": [101]}, "centre's_charge_e": {"intrinsic": 0.66, "Bader": 0.97}, "dipole_moment_D": 0.74, "highest_filled_level_eV": -6.31, "orbital_gap_eV": 5.55, "zero_point_energy_kJ_per_mol": 368.1, "entropy_at_298_K_J_per_mol_K": 397, "strongest_harmonic_infrared_bands_[cm⁻¹,km/mol]": [[660, 92], [898, 83], [1206, 83], [3142, 72], [3854, 91]], "atoms_Å": "Se 0.000 0.000 0.000; O -0.430 -1.645 -0.560; H -1.215 -1.915 -0.075; C -0.310 0.258 -3.173; C -0.664 1.444 -2.295; C -1.891 2.164 -2.824; C 0.508 2.398 -2.158; O -1.088 0.999 -0.977; H 0.557 -0.274 -2.778; H -1.145 -0.441 -3.230; H -0.069 0.601 -4.181; H -2.736 1.478 -2.887; H -1.692 2.564 -3.820; H -2.163 2.989 -2.165; H 0.246 3.233 -1.506; H 0.789 2.797 -3.135; H 1.377 1.884 -1.742"}}, {"species": "tBuOH", "name": "tert-butanol", "formula": "C4H10O", "smiles": "CC(C)(C)O", "spin": "singlet"}], "run_times": ["search over shapes, conformers and spins, with the learned potential OrbMol-v2, 4 runs (3 to 29 atoms): 13 to 216 s each on 4 vCPUs (AMD EPYC).", "PBE0-D3(BJ) relaxations and vibrations, in the DFT code (29 atoms): 208 s on 16 vCPUs (AMD EPYC).", "single points in four functionals, with PBE0's charges and bond orders, in the DFT code, 2 runs (29 to 32 atoms): 150 to 342 s each on 16 vCPUs (AMD EPYC).", "PBE0-D3(BJ) relaxations and vibrations, in the DFT code, 2 runs (3 to 15 atoms): 7 to 30 s each on 4 vCPUs (AMD EPYC).", "single points in four functionals, with PBE0's charges and bond orders, in the DFT code, 2 runs (3 to 15 atoms): 13 to 38 s each on 4 vCPUs (AMD EPYC).", "PBE0-D3(BJ) relaxations and vibrations, in the DFT code (17 atoms): 206 s on 8 vCPUs (AMD EPYC).", "single points in four functionals, with PBE0's charges and bond orders, in the DFT code (17 atoms): 107 s on 8 vCPUs (AMD EPYC).", "CCSD(T) in a triple-zeta basis, and MP2 in a quadruple-zeta one, in the DFT code, 2 runs (29 to 32 atoms): 50 to 82 s each on one H200.", "CCSD(T) in a triple-zeta basis, and MP2 in a quadruple-zeta one, in the DFT code (3 atoms): 3 s on 4 vCPUs (AMD EPYC).", "CCSD(T) in a triple-zeta basis, and MP2 in a quadruple-zeta one, in the DFT code, 2 runs (15 to 17 atoms): 28 to 311 s each on 16 vCPUs (AMD EPYC).", "search for the saddle point, with the learned potential OrbMol-v2 (32 atoms): 1,102 s on 4 vCPUs (AMD EPYC).", "PBE0-D3(BJ) saddle search and vibrations, in the DFT code (32 atoms): 544 s on 16 vCPUs (AMD EPYC)."]}